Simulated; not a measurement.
{"step": "CHCHCHCHCHCHCCH* + O* → CHCHCHCHCHCHCC* + OH*", "face": "Cu(111)", "about": "Part of a network of reactions for the thermal atomic layer deposition of Cu on itself. The slab was cut from the crystal at rev-vdW-DF2's lattice (a = 3.608 Å), and is 6.2 Å thick, with its lowest 50% of atoms held. In rev-vdW-DF2's tests of this slab with Cl, CO and an adatom, a finer k-mesh than the energies' moved an energy of adsorption by up to 0.02 eV (1.4%), a wider cell (where the site was the same) by 0.03 eV (2.2%), and more held layers by 0.04 eV (3.0%), where the percentages are of those energies' mean size.", "method": "Plane-wave PAW DFT in our DFT code. rev-vdW-DF2 made the structures and vibrations, from starts that learned potentials proposed, and r²SCAN+rVV10, optB88-vdW and RPBE are single points on those structures. optB88-vdW is close kin to rev-vdW-DF2, so their agreement shows little, and RPBE has no dispersion, so it binds large fragments too weakly. A star marks what is adsorbed. Each fragment is alone in its cell on a clean face, where a film that grows is crowded and rough. Energies are electronic, with no zero-point energy unless they say so. The slab is Cu64, with its lowest 32 atoms held, in a cell of 0.90 nm² by 22.5 Å, with a dipole correction. Its k-mesh is 2×2 shifted for structures and 4×4 shifted for energies, which are extrapolated from a Gaussian smearing of 0.2 eV. Each energy had a search for lower electronic states. rev-vdW-DF2's also tested for a magnet, and the other methods have spin only where it found one. Wavenumbers are with the slab held still, so by the reduced mass the stretch of a bond to one of its atoms is too low, by up to about half where that atom is much the lighter. Reactants and products are each at their lowest found, and apart, from runs that aren't among those timed here. Atoms count as bonded within 1.22 times the sum of their covalent radii plus 0.1 Å, and hollows of different stacking aren't told apart.", "search": "The learned potential PET-MAD began 18 scans and 40 guesses with the bonds half made, and refined the lowest, which it also tried at 24 other places. Another learned potential climbed from 32 copies of the lowest tops. DFT tried 4 of the lowest paths, and a lower one may exist. Moves between sites and conformers are taken to be faster than the step. One calculator jumped between all these structures, which is the likely cause of any warning on its trajectory's energy.", "known_errors": ["Against 15 barriers of small molecules on Ru, Rh, Ir and NiAl, derived from measurements (three are those of functionals that match molecular beams, one of them RPBE), the mean absolute error was 0.41 eV (46% of the mean size) in rev-vdW-DF2, 0.50 (55%) in r²SCAN+rVV10, 0.35 (39%) in optB88-vdW and 0.16 (18%) in RPBE. On average rev-vdW-DF2 put the 7 from the gas 0.56 eV (77%) too low, the 5 splittings on the surface 0.29 eV (31%) too low and the 3 recombinations 0.28 eV (22%) too high. In rev-vdW-DF2, 29 differences between them of over 0.2 eV (0.87 on average) were 58% off, and 86% had the right sign. So rev-vdW-DF2 missed our pass mark (0.2 eV and 25%, with differences under 50% off and 85% right in sign). RPBE met it. Trends between faces are barely tested. No measured case had a halogen, a precursor or a large ligand, or was on Mo or a silicide.", "A random 162 steps were searched again on PET-MAD alone, about three times as hard and from another seed. In rev-vdW-DF2 its top was over 0.1 eV lower (about 14% of a typical barrier) in 24, and that much higher in 11. Only 10 of the lower ones were converged saddles that lead to the products, and those were at most 0.5 eV lower.", "As a test of the program alone, VASP made r²SCAN+rVV10 single points on the same structures for 1099 steps of smaller fragments without spin. Its barriers differed from our DFT code's by a mean 0.004 eV (0.6% of their mean size), and by at most 0.03."], "outcome": "The top is a saddle that was converged on DFT's forces, with a negative curvature along its mode. DFT relaxations from its two sides gave the structures before and after it. Those could stop at 0.05 eV/Å, so either may be a shelf and no true minimum.", "top_above_the_reactants_eV": {"rev-vdW-DF2": 0.72, "r²SCAN+rVV10": 0.86, "optB88-vdW": 0.67, "RPBE": 0.73, "range": "0.19 eV, 26% of their mean size (0.19 eV without RPBE)"}, "reaction_energy_eV": {"rev-vdW-DF2": -0.29, "r²SCAN+rVV10": -0.37, "optB88-vdW": -0.31, "RPBE": -0.19, "range": "0.18 eV, 62% of their mean size (0.08 eV without RPBE)", "signs": "agree"}, "rates": {"about": "By transition-state theory, at kT/h over the highest in free energy of the top and the two sides, with no tunnelling, diffusion or count of equivalent paths. Where two fragments meet, a constant is per site, and is to be multiplied by both coverages. The adsorbate's atoms vibrate harmonically on a rigid slab, with imaginary modes and those under 50 cm⁻¹ raised to that, which understates the entropy of what is loosely bound.", "°C": [200, 300, 400], "forward": {"rev-vdW-DF2_zero_point_change_to_the_top_eV": -0.14, "rev-vdW-DF2_prefactor_over_the_top_at_300_°C_per_s": "2.0e+13", "log10_rate_constant_per_s": {"rev-vdW-DF2": [7.0, 8.1, 9.0], "r²SCAN+rVV10": [5.5, 6.9, 7.9], "optB88-vdW": [7.6, 8.6, 9.4], "RPBE": [6.9, 8.1, 8.9], "range": [2.1, 1.7, 1.5], "range_without_RPBE": [2.1, 1.7, 1.5]}}, "backward": {"rev-vdW-DF2_zero_point_change_to_the_top_eV": -0.14, "rev-vdW-DF2_prefactor_over_the_top_at_300_°C_per_s": "7.4e+12", "log10_rate_constant_per_s": {"rev-vdW-DF2": [3.6, 5.3, 6.4], "r²SCAN+rVV10": [1.2, 3.3, 4.7], "optB88-vdW": [4.0, 5.6, 6.7], "RPBE": [4.6, 6.1, 7.1], "range": [3.4, 2.8, 2.4], "range_without_RPBE": [2.8, 2.3, 2.0]}}}, "in_rev-vdW-DF2": {"apart": {"CHCHCHCHCHCHCCH*": "C to 3 Cu (×3); C to 1 Cu (×3)", "O*": "O to 3 Cu", "CHCHCHCHCHCHCC*": "C to 3 Cu (×2); C to 1 Cu (×5)", "OH*": "O to 3 Cu"}, "along_the_path": {"before": {"eV_against_the_top_on_the_structures_mesh": -0.88, "parting_C1–H2_Å": 1.1, "forming_H2–O16_Å": 3.73, "bonded": "C to 3 Cu (×3); C to 1 Cu (×3); O to 3 Cu"}, "top": {"eV_against_the_top_on_the_structures_mesh": 0.0, "parting_C1–H2_Å": 1.32, "forming_H2–O16_Å": 1.34, "bonded": "C to 2 Cu; C to 1 Cu (×4); C to 3 Cu; O to 3 Cu"}, "after": {"eV_against_the_top_on_the_structures_mesh": -0.92, "parting_C1–H2_Å": 2.44, "forming_H2–O16_Å": 0.98, "bonded": "C to 3 Cu (×2); C to 1 Cu (×3); O to 2 Cu"}}, "at_the_top": {"bonds_to_the_slab_Å": {"C1–Cu(s)": [2.09, 2.24], "C3–Cu(s)": [2.19], "C8–Cu(s)": [2.29], "C10–Cu(s)": [2.25], "C12–Cu(s)": [2.29], "C14–Cu(s)": [1.98, 2.16, 2.2], "O16–Cu(s)": [1.95, 1.98, 2.1]}, "own_bonds_Å": {"C1–H2": 1.32, "C1–C3": 1.27, "C3–C4": 1.4, "C4–C6": 1.4, "C6–C8": 1.44, "C8–C10": 1.41, "C10–C12": 1.44, "C12–C14": 1.41}, "bader_charge_e": -1.69, "bader_charges_e": {"C1": -0.28, "C3": -0.39, "C4": 0.01, "C6": -0.05, "C8": -0.1, "C10": -0.09, "C12": -0.07, "C14": -0.4, "O16": -1.04}, "work_function_eV": {"clean": 5.02, "with_it": 4.28}, "d_band_centre_of_the_bonded_atoms_when_clean_eV": -2.44, "largest_move_of_a_slab_atom_Å": 0.15, "wavenumbers_cm-1": "1354i 84 98 125 153 178 192 231 254 274 308 323 339 355 377 400 429 460 481 640 670 703 711 812 844 860 905 929 983 1078 1096 1121 1187 1216 1222 1242 1258 1364 1387 1430 1473 1848 2837 2972 2978 3025 3041 3060", "structure_Å": "C1 0.00 0.00 1.73; H2 -0.64 -1.16 1.79; C3 0.95 0.75 2.11; C4 2.05 1.55 2.47; H5 2.95 1.01 2.78; C6 2.12 2.95 2.43; H7 3.07 3.40 2.74; C8 1.03 3.84 2.16; H9 0.02 3.41 2.11; C10 1.15 5.24 2.26; H11 2.11 5.63 2.61; C12 0.05 6.17 2.24; H13 0.15 7.00 2.96; C14 -1.16 6.04 1.53; H15 -1.98 6.62 2.01; O16 -1.10 -2.33 1.33; Cu(s) 1.41 0.34 0.01; Cu(s) -1.17 0.40 0.04; Cu(s) 1.41 4.73 0.08; Cu(s) 0.13 7.00 0.10; Cu(s) -1.27 4.72 0.06; Cu(s) -2.38 6.96 -0.04; Cu(s) -1.12 -4.06 0.15; Cu(s) -2.47 -1.81 0.05; Cu(s) 0.23 -1.91 -0.08"}}, "run_times": ["a search for a fragment's poses with the learned potential PET-MAD (79 atoms): 672 s on 16 vCPUs (AMD EPYC).", "a search for a step's saddles with the learned potential PET-MAD (80 atoms): 612 s on 16 vCPUs (AMD EPYC).", "rev-vdW-DF2 search for a saddle and its ends in our DFT code, with the learned potential PET-MAD choosing the steps, 2 runs (80 atoms): 779 to 1,062 s each on 16 vCPUs (AMD EPYC).", "rev-vdW-DF2 relaxation of a slab in our DFT code (64 atoms): 33 s on 16 vCPUs (AMD EPYC).", "rev-vdW-DF2 single point on a slab in our DFT code, with a search for lower electronic states, 3 runs (64 to 80 atoms): 61 to 380 s each on 16 vCPUs (AMD EPYC, Intel Xeon).", "r²SCAN+rVV10 single point on a slab in our DFT code, with a search for lower electronic states, 2 runs (64 to 80 atoms): 156 to 303 s each on 16 vCPUs (AMD EPYC, Intel Xeon).", "optB88-vdW single point on a slab in our DFT code, with a search for lower electronic states, 2 runs (64 to 80 atoms): 51 to 71 s each on 16 vCPUs (AMD EPYC).", "RPBE single point on a slab in our DFT code, with a search for lower electronic states, 2 runs (64 to 80 atoms): 42 to 63 s each on 16 vCPUs (AMD EPYC).", "searches for saddles and their ends with a learned potential, and not DFT (80 atoms): 21 s on one shared H100.", "rev-vdW-DF2 force constants of an adsorbate by finite differences in our DFT code, 3 runs (80 atoms): 354 to 646 s each on 16 vCPUs (AMD EPYC)."]}